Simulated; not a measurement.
{"formula": "NaVOF4", "space_group": "P2_1/c", "property": "electric field gradients and quadrupole couplings", "method": {"name": "r²SCAN", "program": "dft", "known_error": "In our tests on 74 crystals, 83 quadrupole couplings of various elements lay typically 10% from the measured ones, and within 25% four times in five, though small ones can be far off."}, "notes": ["The gradients are for atoms at rest. Vzz is the tensor's principal value of largest size. A coupling is the size of eQVzz/h, for the isotope's tabulated quadrupole moment Q (Stone, IAEA, INDC(NDS)-0833, 2021). A site's number counts its element's sites in the structure's order.", "The remaining notes are on the crystal's structure and ground state.", "In a chromate or an alkali metal's vanadate, the gap in r²SCAN can be too wide, as four were by 15 to 23% in our tests."], "caution": "Some of these results are doubtful; see the notes after them.", "values": {"sites": {"Na": {"Vzz_1e21_V_per_m2": 0.64, "asymmetry": 0.92, "Vzz_axis": "at 60° to its shortest bond (to F)", "isotope": "23Na", "quadrupole_coupling_size_MHz": 1.61, "highest_NQR_line_MHz": 0.91}, "V": {"Vzz_1e21_V_per_m2": 1.22, "asymmetry": 0.99, "isotope": "51V", "quadrupole_coupling_size_MHz": 1.53, "highest_NQR_line_MHz": 0.294}, "O": {"Vzz_1e21_V_per_m2": -1.07, "asymmetry": 0.77, "isotope": "17O", "quadrupole_coupling_size_MHz": 0.662, "highest_NQR_line_MHz": 0.182}, "F1": {"Vzz_1e21_V_per_m2": 8.32, "asymmetry": 0.5}, "F2": {"Vzz_1e21_V_per_m2": 8.27, "asymmetry": 0.3}, "F3": {"Vzz_1e21_V_per_m2": 7.95, "asymmetry": 0.38}, "F4": {"Vzz_1e21_V_per_m2": 9.21, "asymmetry": 0.36}}}, "structure": {"cell": {"a": 5.612, "b": 5.009, "c": 13.407, "beta": 101.17}, "sites": [["Na", "4e", 0.1668, 0.1358, 0.3722], ["V", "4e", 0.3279, 0.1269, 0.144], ["O", "4e", 0.1656, 0.6104, 0.5938], ["F", "4e", 0.1073, 0.1869, 0.7007], ["F", "4e", 0.289, 0.1318, 0.5433], ["F", "4e", 0.3795, 0.5434, 0.3814], ["F", "4e", 0.432, -0.0059, 0.2746]], "relaxed_in": "r²SCAN", "starting_structure": "a guess, made by putting other elements into another crystal's structure, and relaxing or resizing it with learned potentials"}, "ground_state": {"method": "r²SCAN", "program": "dft", "energy_above_hull_meV_per_atom": 0, "magnetic_order": "none"}, "notes_on_the_results": {"notes": ["Where the asymmetry is near 1, Vzz's sign and axis say little."]}, "run_times": {"this_property": ["r²SCAN single point with electric field gradients (28 atoms, 112 k-points): 15 s on 16 vCPUs (Intel Xeon)."]}}